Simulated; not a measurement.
{"material": "P6₃/mmc Ti₂AlN(0001) on I4/mcm CoSn₂(101)", "family": "joints between two conductors", "design": {"substrate": "CoSn2", "film": "Ti2AlN", "fit": 1}, "method": "One abrupt interface between two stoichiometric slabs in vacuum, at 0 K, with the film strained to the substrate. Indices are on the axes of each space group's standard setting. Each crystal was relaxed beforehand in r²SCAN+rVV10 in VASP. The learned potential PET-MAD ranked its faces and endings, and with D3 chose the arrangement, and but for magnetic metals and some other magnets set the film's thinning and inner displacements and each slab's far face, which DFT holds as they are. r²SCAN+rVV10 in our DFT code (PAW, 480 eV, dipole correction) relaxed up to 6 Å on each side of the interface, and the same atoms of each slab alone, for up to three pairs of endings. The values are those of the pair with the highest work of separation less the cost of its two cuts, which is the potential's less what the bare slabs gain in DFT.", "check_against_measurements": {"summary": "The works were compared with published values for 30 pairs. The 6 pairs of solid elements, whose values rest on estimated surface energies, were 0.27 J/m² off (root mean square), but the 24 of a metal on a carbide, nitride or boride, mostly measured as liquid drops and then raised by 28% (the median by which the solid metals' calculated surface energies exceed their liquids' measured surface tensions), were 1.3 J/m² too high on average, and their differences hardly beat predicting none (1.15 against 1.26 J/m²). The work functions of 41 faces, nearly all of elements, were 0.31 eV off, and 0.11 eV too low on average. Works between other compounds, and the distance, are unchecked. About a fifth of the library was added after this comparison: most of its magnets, ordered alloys and semimetals, every crystal of over 24 atoms, and those with Pr, Nd or a noble gas.", "properties": {"work of separation": {"bar": "missed, with an error in a change of 1.18 J/m², against a bar of 0.45 and 1.44 for predicting no change", "least_change_taken_as_resolved": "1.45 J/m²"}, "contact potential": {"bar": "missed, with an error in a change of 0.41 eV, against a bar of 0.30 and 0.82 for predicting no change", "least_change_taken_as_resolved": "0.45 eV"}}}, "warnings": ["Nothing tests how far the two crystals would react in time, or whether this interface could be grown. Other faces, endings or oxygen contents can give very different values."], "substrate": {"formula": "CoSn2", "space_group": "I4/mcm", "lattice_lengths_A": [6.29, 6.29, 5.416], "face": "(101)", "cells_in_the_ending": 1, "outer_planes_before_relaxing": "Sn, Co at 0.3 Å, Sn at 0.7 Å, Sn at 2.1 Å", "on_the_relaxed_bare_face": "each element's outermost atom lies at a depth of 0.0 Å for Sn and 0.5 Å for Co", "bare_work_function_eV": 4.42}, "film": {"formula": "Ti2AlN", "space_group": "P6_3/mmc", "lattice_lengths_A": [2.975, 2.975, 13.605], "face": "(0001)", "cells_in_the_ending": 1, "outer_planes_before_relaxing": "Ti, N at 1.2 Å, Ti at 2.3 Å", "on_the_relaxed_bare_face": "each element's outermost atom lies at a depth of 0.0 Å for Ti, 1.1 Å for N and 4.6 Å for Al", "note": "The lattice lengths are the unstrained crystal's, and the bare levels the strained film's.", "bare_work_function_eV": 4.88}, "fit": "7 cells of Ti₂AlN(0001) on 2 of CoSn₂(101), with [1-100] along [1-1-1], in 52.2 Å² and 92 atoms; the film is strained by +1.3% and −3.9% in the plane and +0.9% along its normal", "values": {"work_of_separation_J_per_m2": 3.61, "shortest_distance_across_A": 2.57, "contact_potential_eV": 0.46}, "standard_errors": {}, "definitions": {"work_of_separation_J_per_m2": "The energy to part the interface into two relaxed slabs, with the film still strained.", "shortest_distance_across_A": "The shortest distance between an atom of the substrate and one of the film.", "contact_potential_eV": "The film's work function less the substrate's, on the bare faces that join."}, "search": ["the learned potential PET-MAD, with D3's dispersion, relaxed 32 placings of 2 pairs of endings, and has a work of separation of 4.10 J/m² for this one", "CoSn₂ ends, before relaxing and in one cell of its face, in Sn, Co at 0.3 Å, Sn at 0.7 Å, Sn at 2.1 Å", "Ti₂AlN ends, before relaxing and in one cell of its face, in Ti, N at 1.2 Å, Ti at 2.3 Å"], "other_endings": [], "bonding": "shortest distance across 2.57 Å (Ti–Co, the film's atom first); contacts within 1.17 times their covalent radii and 0.7 Å of both atoms' shortest: Ti–Co 11.5 per nm² at 2.57–3.05 Å, Ti–Sn 23.0 per nm² at 2.60–3.26 Å", "structure": {"cell_A": [[5.207, 0.0, 0.0], [-2.391, 10.026, 0.0], [0.0, 0.0, 38.4]], "symbols": "Sn Co Sn Sn Co Sn Sn Co Sn Sn Co Sn Sn Co Sn Sn Co Sn Sn Co Sn Sn Co Sn Sn Co Sn Sn Co Sn Sn Co Sn Sn Co Sn Al Ti N Ti Al Ti N Ti Al Ti N Ti Al Ti N Ti Al Ti N Ti Al Ti N Ti Al Ti N Ti Al Ti N Ti Al Ti N Ti Al Ti N Ti Al Ti N Ti Al Ti N Ti Al Ti N Ti Al Ti N Ti", "substrate_atoms": 36, "positions_from_the_learned_potential_A": [[3.78, 0.57, 7.08], [1.19, 0.82, 7.64], [2.3, 3.28, 7.56], [-0.23, 2.55, 9.06], [1.1, 4.8, 9.54], [2.33, 0.43, 9.84], [2.32, 3.07, 11.14], [-0.29, 3.73, 11.53], [4.87, 1.07, 11.84], [2.19, 0.33, 13.21], [3.53, 2.66, 13.54], [0.93, 3.34, 13.89], [4.81, 0.94, 15.18], [2.15, 1.6, 15.54], [3.41, 3.9, 15.98], [0.8, 3.18, 17.49], [0.87, 0.46, 17.74], [3.49, 1.24, 17.77], [-0.02, 5.58, 7.08], [2.59, 5.84, 7.64], [-1.5, 8.3, 7.56], [1.18, 7.56, 9.06], [2.51, 9.81, 9.54], [3.74, 5.44, 9.84], [-1.48, 8.08, 11.14], [1.12, 8.74, 11.53], [1.07, 6.08, 11.84], [3.58, 5.34, 13.2], [-0.27, 7.68, 13.56], [2.32, 8.35, 13.88], [0.89, 5.95, 15.18], [3.43, 6.63, 15.5], [-0.36, 8.91, 16.0], [2.13, 8.18, 17.48], [1.94, 5.49, 17.59], [-0.71, 6.23, 17.71], [1.65, 5.18, 31.32], [2.52, 3.73, 29.08], [3.43, 5.16, 27.9], [1.71, 5.15, 26.72], [2.56, 3.71, 24.51], [1.73, 5.17, 22.26], [3.46, 5.15, 21.07], [2.56, 3.73, 19.88], [1.59, 2.31, 31.32], [2.46, 0.87, 29.08], [3.37, 2.29, 27.9], [1.64, 2.29, 26.72], [2.5, 0.85, 24.51], [1.63, 2.31, 22.32], [3.35, 2.3, 21.17], [2.37, 0.88, 20.09], [4.22, 3.74, 31.32], [-0.11, 2.3, 29.08], [0.8, 3.73, 27.9], [4.28, 3.72, 26.72], [-0.07, 2.28, 24.51], [4.28, 3.73, 22.28], [0.84, 3.7, 21.13], [-0.15, 2.26, 19.98], [-0.86, 9.47, 31.32], [0.01, 8.03, 29.08], [0.92, 9.46, 27.9], [-0.81, 9.45, 26.72], [0.05, 8.01, 24.51], [-0.82, 9.42, 22.29], [0.9, 9.46, 21.12], [0.04, 8.06, 19.87], [4.16, 0.88, 31.32], [2.64, 9.46, 29.08], [0.74, 0.86, 27.9], [4.22, 0.86, 26.72], [2.68, 9.44, 24.51], [4.19, 0.85, 22.31], [0.69, 0.86, 21.2], [2.62, 9.5, 19.91], [-0.93, 6.61, 31.32], [-0.05, 5.16, 29.08], [0.86, 6.59, 27.9], [-0.87, 6.59, 26.72], [-0.01, 5.14, 24.51], [-0.85, 6.59, 22.25], [0.87, 6.6, 21.05], [0.04, 5.1, 19.97], [1.71, 8.04, 31.32], [2.58, 6.6, 29.08], [-1.72, 8.02, 27.9], [1.77, 8.02, 26.72], [2.62, 6.58, 24.51], [1.77, 8.01, 22.25], [-1.7, 8.03, 21.05], [2.62, 6.58, 19.89]], "relaxed_positions_A": [[3.78, 0.57, 7.08], [1.19, 0.82, 7.64], [2.3, 3.28, 7.56], [-0.23, 2.55, 9.06], [1.1, 4.8, 9.54], [2.33, 0.43, 9.84], [2.32, 3.07, 11.14], [-0.29, 3.73, 11.53], [4.87, 1.07, 11.84], [2.21, 0.32, 13.24], [3.52, 2.68, 13.55], [0.93, 3.33, 13.9], [4.8, 0.95, 15.19], [2.16, 1.57, 15.59], [3.41, 3.89, 16.0], [0.83, 3.13, 17.53], [0.93, 0.44, 17.84], [3.55, 1.2, 17.8], [-0.02, 5.58, 7.08], [2.59, 5.84, 7.64], [-1.5, 8.3, 7.56], [1.18, 7.56, 9.06], [2.51, 9.81, 9.54], [3.74, 5.44, 9.84], [-1.48, 8.08, 11.14], [1.12, 8.74, 11.53], [1.07, 6.08, 11.84], [3.6, 5.34, 13.23], [-0.28, 7.68, 13.57], [2.32, 8.34, 13.9], [0.89, 5.96, 15.24], [3.42, 6.66, 15.55], [-0.39, 8.91, 16.03], [2.15, 8.15, 17.51], [1.93, 5.45, 17.7], [-0.72, 6.19, 17.75], [1.68, 5.17, 31.39], [2.56, 3.73, 29.15], [3.46, 5.15, 27.97], [1.74, 5.15, 26.8], [2.59, 3.71, 24.58], [1.75, 5.17, 22.3], [3.49, 5.16, 21.11], [2.59, 3.74, 19.91], [1.62, 2.31, 31.39], [2.5, 0.86, 29.15], [3.4, 2.29, 27.97], [1.68, 2.29, 26.8], [2.53, 0.84, 24.58], [1.65, 2.31, 22.37], [3.37, 2.3, 21.21], [2.39, 0.88, 20.11], [4.25, 3.74, 31.39], [-0.08, 2.3, 29.15], [0.83, 3.72, 27.97], [4.31, 3.72, 26.8], [-0.04, 2.28, 24.58], [4.3, 3.73, 22.33], [0.86, 3.7, 21.17], [-0.13, 2.26, 20.04], [-0.83, 9.47, 31.39], [0.04, 8.02, 29.15], [0.95, 9.45, 27.97], [-0.77, 9.45, 26.8], [0.08, 8.01, 24.58], [-0.81, 9.42, 22.33], [0.91, 9.46, 21.16], [0.04, 8.07, 19.89], [4.19, 0.88, 31.39], [2.68, 9.46, 29.15], [0.77, 0.86, 27.97], [4.25, 0.85, 26.8], [2.71, 9.44, 24.58], [4.21, 0.85, 22.36], [0.71, 0.86, 21.23], [2.65, 9.5, 19.96], [-0.89, 6.6, 31.39], [-0.02, 5.16, 29.15], [0.89, 6.59, 27.97], [-0.83, 6.58, 26.8], [0.02, 5.14, 24.58], [-0.83, 6.6, 22.29], [0.89, 6.61, 21.08], [0.07, 5.11, 20.01], [1.74, 8.04, 31.39], [2.62, 6.59, 29.15], [-1.68, 8.02, 27.97], [1.8, 8.02, 26.8], [2.65, 6.57, 24.58], [1.78, 8.02, 22.3], [-1.68, 8.04, 21.1], [2.63, 6.58, 19.93]], "largest_force_eV_per_A": 0.029}, "run_times": ["structure search with the learned potential PET-MAD and D3 (92 atoms): 175 s on 16 vCPUs (AMD EPYC).", "r²SCAN+rVV10 relaxation of a slab in our DFT code, 3 runs (36 to 92 atoms): 74 to 294 s each on 16 vCPUs (Intel Xeon).", "r²SCAN+rVV10 single point of a slab in our DFT code, 3 runs (36 to 92 atoms): 48 to 269 s each on 16 vCPUs (Intel Xeon)."]}